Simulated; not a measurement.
{"formula": "Ni5Sb2", "space_group": "C2/m", "property": "relaxed structure and formation energy", "method": {"name": "r²SCAN", "program": "dft", "known_error": "On compounds other than oxides and halides in our tests, it missed measured formation enthalpies by 0.06 eV per atom and volumes by 1.6% on average. Its competing phases and elements may have used one too. Put on one zero, their energies agreed within 0.13 meV per atom in nine of ten, but about one magnetic run in fifty ended in another state."}, "notes": ["The values with spin–orbit coupling rest on a further run, with no atom moved. All the others leave it out.", "The hull is built from a list of measured and predicted phases of these elements, in the same method. Most of those were relaxed by a learned potential and then loosely by DFT, which in a few left the potential's cell as it was.", "In our tests the cohesive energies of 22 transition metals missed by 0.4 eV per atom on average, and a compound carries its elements' errors in proportion.", "The states at the Fermi level are averaged over about 0.1 eV.", "A label such as Ni1 counts that element's sites, in the structure's order.", "The formation energy is relative to ferromagnetic fcc Ni and rhombohedral Sb."], "values": {"formation_energy_eV_per_atom": -0.125, "energy_above_hull_meV_per_atom": 21, "cohesive_energy_eV_per_atom": 4.18, "band_gap_eV": 0.0, "states_at_fermi_level_per_eV_per_atom": 0.73, "unenhanced_sommerfeld_coefficient_mJ_per_K2_per_mol_of_atoms": 1.72, "density_g_per_cm3": 9.58, "volume_Å3_per_atom": 13.29, "magnetic_order": "none", "formation_energy_with_spin_orbit_eV_per_atom": -0.121, "band_gap_with_spin_orbit_eV": 0.0, "states_at_fermi_level_with_spin_orbit_per_eV_per_atom": 0.73, "dimensions_of_bonding": 3, "is_polar": false, "nearest_neighbours_Å": {"Ni–Ni": 2.55, "Ni–Sb": 2.55}, "neighbours": {"Ni1": "4 Sb (2 at 2.55 and 2 at 2.58 Å) and 8 Ni at 2.56 to 2.71 Å [cuboctahedron]", "Ni2": "6 Ni (2 at 2.55, 2 at 2.56 and 2 at 2.57 Å) and 4 Sb (1 at 2.58, 1 at 2.61 and 2 at 2.70 Å)", "Ni3": "6 Ni (2 at 2.58, 2 at 2.59 and 2 at 2.60 Å) and 5 Sb at 2.60 to 2.83 Å", "Ni4": "4 Sb at 2.55 to 2.60 Å and 8 Ni at 2.55 to 2.76 Å [anticuboctahedron]", "Sb1": "11 Ni at 2.58 to 2.83 Å", "Sb2": "10 Ni at 2.55 to 2.70 Å"}, "shortest_distances_of_other_pairs_Å": {"Sb–Sb": 3.42}, "lowest_mixture_of_other_formulas": [{"formula": "NiSb", "space_group": "P6_3/mmc", "share_of_atoms": 0.571, "formation_energy_eV_per_atom": -0.255, "structure_is_from": "the Materials Project"}, {"formula": "Ni", "share_of_atoms": 0.429}], "energy_above_that_mixture_meV_per_atom": 21}, "measured": ["Measured at an unlisted temperature, in space group C2: a = 12.946 Å, b = 5.427 Å, c = 6.136 Å and β = 117.76° (Heinrich et al., Journal of the Less-Common Metals 60, 65, 1978; COD 1540067). The relaxed volume is 2.4% smaller. The relaxed crystal is more symmetric than the measured one: its cell's shape differs by strains of up to 0.3%, and its atoms are displaced by up to 0.14 Å.", "Measured on Ni5Sb2 (β'): formation enthalpy -153 kJ/mol.", "Measured on Ni5Sb2 (C2): formation enthalpy -152 kJ/mol.", "Measured on Ni5Sb2 (β'): formation enthalpy -153 kJ/mol, or -0.226 eV/atom.", "Measured on Ni5Sb2 (C2): volume 13.62 Å³/atom (diffraction)."], "structure": {"cell": {"a": 12.844, "b": 5.397, "c": 6.078, "beta": 117.94}, "sites": [["Ni", "4g", 0, 0.249, 0], ["Ni", "4i", 0.1036, 0, 0.4039], ["Ni", "4i", 0.3735, 0, 0.1519], ["Ni", "8j", 0.23, 0.2492, 0.2566], ["Sb", "4i", 0.1261, 0, 0.8487], ["Sb", "4i", 0.3955, 0, 0.599]], "relaxed_in": "r²SCAN", "before_relaxation": {"source": "a measured one from the Crystallography Open Database", "space_group": "C2", "cell": {"a": 12.946, "b": 5.427, "c": 6.136, "beta": 117.76}, "sites": [["Ni", "2a", 0, 0, 0], ["Ni", "2a", 0, 0.4989, 0], ["Ni", "4c", 0.102, 0.2496, 0.4072], ["Ni", "4c", 0.1356, 0.74, 0.8457], ["Ni", "4c", 0.2279, 0.0091, 0.2555], ["Ni", "4c", 0.2313, 0.5061, 0.2566], ["Sb", "4c", 0.1041, 0.7523, 0.4013], ["Sb", "4c", 0.1263, 0.2492, 0.8498]]}}, "notes_on_the_results": {"notes": ["DFT reaches this structure both by itself and after a learned potential has taken the relaxation's first steps. No distortion of lower symmetry was looked for, except any that an order of spins or orbitals brings, so the crystal may be unstable against one.", "The crystal's relaxation began in space group C2 with 14 atoms in the primitive cell, and ended within 0.03 Å of the higher symmetry of space group C2/m.", "Learned potentials relaxed some other structures of this formula and put them higher, and DFT didn't calculate them, so one may still be lower. The nearest is in space group P6_3cm, and is estimated to lie about 15 meV per atom higher.", "The relaxed crystal is itself among the listed phases, one from the Materials Project, and the Materials Project or the COD lists a sample in its space group.", "No lower state came from starting with parallel or opposed spins."]}, "run_times": {"relaxation_and_ground_state": ["r²SCAN single point, 3 runs (14 atoms): from 19 s (200 k-points, light settings) to 39 s (48 k-points, spin-polarised) on 4 vCPUs (AMD EPYC), summing to 93 s.", "r²SCAN single point, 13 runs (14 atoms): from 8 s to 40 s (both of those: 200 k-points, spin-polarised, light settings) on 16 vCPUs (AMD EPYC), summing to 3.9 min.", "r²SCAN relaxation, 2 runs (14 atoms): 11 s (75 k-points, 4 steps) and 35 s (240 k-points, 6 steps) on 16 vCPUs (AMD EPYC).", "r²SCAN single point with band energies (14 atoms, 256 k-points, bands at 320 k-points): 22 s on 16 vCPUs (AMD EPYC).", "r²SCAN single point with density of states (14 atoms, 135 k-points, 1,080-point k-mesh for the density of states): 16 s on 16 vCPUs (AMD EPYC).", "r²SCAN+SOC single point with density of states (14 atoms, 135 k-points, 1,080-point k-mesh for the density of states): 2.5 min on 16 vCPUs (AMD EPYC).", "Together these used 2.2 vCPU-hours."]}}